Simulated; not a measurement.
{"material": "amorphous Ga₀.₆Al₀.₄O₁.₅ on monolayer MoS₂", "family": "amorphous insulators on monolayer channels", "design": {"channel": "MoS2", "host": "Ga", "guest": "Al", "share": 0.4, "nitrogen": 0}, "what": "one periodic stack of amorphous Ga₀.₆Al₀.₄O₁.₅ and monolayer MoS₂, with two interfaces", "formula": "Al22Ga32Mo12H8O85S24", "method": "A stack is periodic, with one perfect trigonal prismatic sheet of 12 formula units between the two faces of a film of the insulator. The film was melted and quenched alone by the learned potential PET-MAD, with every mass set to 25 u, and four hydrogens on each face, which extra anions balance (two H₂O in an oxide). Restraints kept it within 21 Å, the anions apart, and each hydrogen on an anion near its face. That potential, with D3's dispersion, laid the sheet on the film and set the stack's height. Then r²SCAN+rVV10 relaxed its atoms for up to about eight steps at Γ, and r²SCAN at one other k-point lined up the sheet and the film's middle by the potentials at their atoms. The insulator's edges are medians over 6 cells of the glass alone, which PET-MAD quenched and r²SCAN relaxed. They are from PBE0 with 1/ε∞ of exact exchange, in one snapshot of PET-MAD's zero-point and 300 K vibrations. The sheet is cut from the 2H crystal, as r²SCAN+rVV10 relaxes that. Its edges are the free sheet's in HSE06, each moved as spin–orbit coupling moves r²SCAN's. The code is our DFT code, but for the crystal, the spin–orbit shifts and the glass's ε∞, which are VASP's.", "check_against_measurements": {"summary": "This method failed its check, against 20 barriers for holes by photoemission on MoS₂ and WS₂ of one or more layers. A change of insulator was 1.31 eV off (root mean square), where 0.5 was allowed and predicting no change gives 1.28. The values were 1.0 eV off, and the worst, one each of TiO₂ and ZnO, 2.5 eV. Three changes of channel on silica were 0.95 eV off, against 0.57. Six conduction edges by internal photoemission were from 0.4 eV too low to 1.4 eV too high. These figures are from before hydrogen was tethered to the anions in the melt. The channel's gap, which the barrier for electrons subtracts, is unchecked, as are the density, the permittivity and the bonds.", "properties": {}}, "caveats": ["The barriers rest on the dipoles of the film's faces, which the potential and the assumed amount of hydrogen set, and the standard errors leave that out. The potential feels no long-range field, and nothing keeps a film unpolarised. So a stack's barriers are for the film's middle, between faces whose own can differ by 2 eV. An insulator that is grown on a sheet may meet it quite differently, and its screening of the sheet's gap isn't included.", "A stack has a gap if r²SCAN gives it over 0.3 eV at its one k-point. The others are averaged in, and the mean is unsound if they are the majority.", "By our own rule, a cell is partly crystallised if its cations' strongest Bragg peak is over half a perfect crystal's. Glassy ones have 0.15 to 0.4 of it, and some lie between.", "The hybrid's gaps of these glasses can miss those of real films by about 2 eV either way. Silica's is 9.9 eV against a measured 8.9 (Afanas'ev and Stesmans, 2000).", "The quick quench leaves defects in some films, such as molecules of water, or silicon with under four anions."], "this_stack": {"electron_barrier_ev": 1.188, "hole_barrier_ev": 2.107, "r2scan_gap_at_one_k_point_ev": 2.056}, "mean_of_all_stacks": {"electron_barrier_ev": 0.703, "hole_barrier_ev": 2.592, "percent_with_a_gap": 100.0}, "partly_crystallised": false, "strongest_bragg_peak_of_the_cations": 0.223, "closest_pair_across_without_hydrogen": {"atoms": "S–Ga", "angstrom": 2.63}, "hydrogens_on_no_anion": 0, "oxygens_with_two_or_more_hydrogens": 0, "quench_ps": 14.4, "structure_from_learned_potential": {"lattice_angstrom": [[11.0, 0.0, 0.0], [-5.5, 9.526, 0.0], [0.0, 0.0, 24.118]], "sites_fractional": [["Mo", 0.1636, 0.6535, 0.0605], ["S", 0.8308, 0.3218, 0.9964], ["S", 0.8328, 0.323, 0.1259], ["Mo", 0.3323, 0.9881, 0.0613], ["S", 0.9983, 0.6544, 0.9957], ["S", 0.9991, 0.6568, 0.1247], ["Mo", 0.1641, 0.1545, 0.0605], ["S", 0.8308, 0.821, 0.9963], ["S", 0.8321, 0.8206, 0.1253], ["Mo", 0.3312, 0.4884, 0.0603], ["S", 0.9975, 0.1539, 0.996], ["S", 0.9975, 0.1552, 0.1249], ["Mo", 0.4987, 0.8204, 0.0619], ["S", 0.1642, 0.4878, 0.9955], ["S", 0.162, 0.4862, 0.1239], ["Mo", 0.4991, 0.322, 0.0616], ["S", 0.1667, 0.9888, 0.9958], ["S", 0.1656, 0.9887, 0.1248], ["Mo", 0.6646, 0.6542, 0.061], ["S", 0.3327, 0.3209, 0.9969], ["S", 0.3314, 0.3225, 0.1249], ["Mo", 0.8331, 0.9878, 0.0613], ["S", 0.4988, 0.6559, 0.9963], ["S", 0.4982, 0.6535, 0.1257], ["Mo", 0.6661, 0.1562, 0.0617], ["S", 0.3314, 0.8203, 0.9976], ["S", 0.3303, 0.8187, 0.1257], ["Mo", 0.8316, 0.4886, 0.0611], ["S", 0.4992, 0.1562, 0.9973], ["S", 0.4986, 0.1554, 0.1261], ["Mo", 0.9986, 0.8217, 0.06], ["S", 0.6641, 0.4877, 0.9966], ["S", 0.6654, 0.4891, 0.1259], ["Mo", 0.9969, 0.3206, 0.06], ["S", 0.6678, 0.9888, 0.9988], ["S", 0.6665, 0.9888, 0.1261], ["Ga", 0.5748, 0.3881, 0.5585], ["O", 0.7769, 0.3158, 0.6365], ["O", 0.743, 0.2498, 0.3057], ["Ga", 0.3236, 0.2699, 0.4571], ["Ga", 0.5242, 0.9089, 0.3207], ["O", 0.1357, 0.7535, 0.6693], ["O", 0.2748, 0.2587, 0.6734], ["O", 0.7222, 0.352, 0.5277], ["O", 0.5542, 0.2925, 0.695], ["Al", 0.1102, 0.882, 0.8293], ["O", 0.6906, 0.0042, 0.3568], ["O", 0.0067, 0.9372, 0.7234], ["O", 0.8906, 0.551, 0.2382], ["Al", 0.1366, 0.0997, 0.2886], ["O", 0.9377, 0.9838, 0.5442], ["Ga", 0.4258, 0.3484, 0.3298], ["Al", 0.5927, 0.2273, 0.48], ["O", 0.3277, 0.6701, 0.8475], ["O", 0.6145, 0.7736, 0.4794], ["Al", 0.7519, 0.6791, 0.5941], ["Al", 0.1643, 0.3778, 0.2901], ["O", 0.1897, 0.5108, 0.4149], ["O", 0.3003, 0.7569, 0.7531], ["O", 0.8789, 0.4948, 0.3613], ["Ga", 0.361, 0.5612, 0.385], ["O", 0.8508, 0.5407, 0.7202], ["O", 0.1259, 0.7113, 0.3747], ["O", 0.1718, 0.0611, 0.824], ["O", 0.3331, 0.1795, 0.2881], ["O", 0.3345, 0.6525, 0.6565], ["O", 0.2111, 0.0238, 0.6259], ["Ga", 0.6216, 0.6158, 0.451], ["Al", 0.0329, 0.5011, 0.3879], ["O", 0.3982, 0.9644, 0.3551], ["O", 0.0074, 0.5302, 0.4681], ["O", 0.0602, 0.4502, 0.3115], ["Ga", 0.6032, 0.1468, 0.8505], ["O", 0.0669, 0.416, 0.6876], ["Ga", 0.1364, 0.5751, 0.6516], ["O", 0.4849, 0.9602, 0.6562], ["Ga", 0.8817, 0.424, 0.2882], ["Ga", 0.8787, 0.3865, 0.5682], ["O", 0.5743, 0.6391, 0.847], ["O", 0.9053, 0.2866, 0.7735], ["O", 0.5611, 0.7921, 0.7174], ["O", 0.8884, 0.6959, 0.5438], ["Ga", 0.9175, 0.6312, 0.4778], ["Ga", 0.6652, 0.1212, 0.6445], ["O", 0.1425, 0.9778, 0.3454], ["Ga", 0.2962, 0.732, 0.2434], ["O", 0.984, 0.1487, 0.6438], ["Ga", 0.8583, 0.4266, 0.781], ["O", 0.2712, 0.5512, 0.2396], ["O", 0.3447, 0.8152, 0.4607], ["Ga", 0.0954, 0.0763, 0.6676], ["O", 0.2969, 0.3656, 0.8746], ["Al", 0.9786, 0.7525, 0.7103], ["O", 0.6815, 0.738, 0.3847], ["O", 0.6514, 0.2554, 0.4107], ["O", 0.7435, 0.5465, 0.4413], ["Ga", 0.3846, 0.5369, 0.8399], ["Ga", 0.0008, 0.0363, 0.7934], ["O", 0.0836, 0.204, 0.7461], ["O", 0.9911, 0.5236, 0.8328], ["Al", 0.7118, 0.6671, 0.3241], ["O", 0.9429, 0.8634, 0.8454], ["O", 0.4461, 0.2177, 0.5923], ["O", 0.4633, 0.8206, 0.5603], ["O", 0.0226, 0.1771, 0.8596], ["O", 0.4373, 0.4869, 0.4314], ["Ga", 0.13, 0.4352, 0.489], ["O", 0.1803, 0.7967, 0.2519], ["O", 0.984, 0.3091, 0.5412], ["O", 0.2318, 0.8378, 0.8551], ["O", 0.3359, 0.4489, 0.3227], ["O", 0.6992, 0.0509, 0.4603], ["Al", 0.8796, 0.1844, 0.8336], ["O", 0.903, 0.752, 0.6429], ["Ga", 0.5913, 0.9823, 0.5206], ["O", 0.5375, 0.9793, 0.7992], ["O", 0.0926, 0.2067, 0.3327], ["O", 0.3289, 0.5055, 0.7611], ["O", 0.0299, 0.9423, 0.246], ["O", 0.7613, 0.0982, 0.7012], ["Al", 0.9578, 0.24, 0.7083], ["Ga", 0.0222, 0.9737, 0.4818], ["Al", 0.2662, 0.3297, 0.7371], ["O", 0.9255, 0.0102, 0.4243], ["Ga", 0.3118, 0.8927, 0.7017], ["Ga", 0.3229, 0.2279, 0.8457], ["O", 0.9242, 0.2877, 0.4006], ["O", 0.1572, 0.2804, 0.4611], ["Al", 0.2931, 0.7491, 0.5248], ["Ga", 0.0422, 0.7514, 0.5957], ["Ga", 0.9171, 0.124, 0.5718], ["O", 0.6255, 0.7411, 0.6048], ["Al", 0.4936, 0.2265, 0.7649], ["O", 0.7219, 0.0677, 0.5802], ["O", 0.443, 0.1571, 0.8406], ["O", 0.6381, 0.6804, 0.2632], ["O", 0.4821, 0.8539, 0.2503], ["O", 0.067, 0.7659, 0.7732], ["Ga", 0.0242, 0.1967, 0.4029], ["O", 0.4839, 0.0695, 0.5157], ["Ga", 0.5198, 0.8098, 0.6389], ["Al", 0.0346, 0.8074, 0.373], ["O", 0.3901, 0.3085, 0.7758], ["Al", 0.7119, 0.4287, 0.386], ["O", 0.1493, 0.2468, 0.2392], ["Al", 0.7508, 0.1886, 0.3727], ["O", 0.2089, 0.8375, 0.5542], ["Al", 0.3267, 0.073, 0.3468], ["Al", 0.3817, 0.6639, 0.7282], ["O", 0.3583, 0.0688, 0.723], ["Ga", 0.3104, 0.0475, 0.5523], ["O", 0.4902, 0.3095, 0.4891], ["O", 0.2852, 0.5785, 0.5296], ["Al", 0.72, 0.4234, 0.6727], ["Al", 0.3034, 0.7982, 0.3932], ["O", 0.5916, 0.5629, 0.5327], ["O", 0.8976, 0.7366, 0.3231], ["O", 0.8179, 0.0127, 0.8002], ["O", 0.766, 0.1884, 0.881], ["Ga", 0.9946, 0.7351, 0.2574], ["O", 0.9986, 0.8108, 0.4442], ["O", 0.6787, 0.5027, 0.619], ["O", 0.219, 0.082, 0.4928], ["O", 0.3744, 0.2217, 0.3898], ["Ga", 0.6664, 0.9613, 0.755], ["O", 0.0237, 0.5638, 0.5914], ["Ga", 0.722, 0.9137, 0.4217], ["Ga", 0.154, 0.6662, 0.8109], ["Al", 0.4019, 0.8575, 0.8469], ["O", 0.4047, 0.7345, 0.3584], ["Ga", 0.4998, 0.6691, 0.5397], ["O", 0.4974, 0.9708, 0.9025], ["O", 0.6173, 0.4733, 0.3375], ["O", 0.6688, 0.2999, 0.793], ["Al", 0.3795, 0.1813, 0.6608], ["H", 0.9906, 0.9558, 0.2124], ["H", 0.201, 0.2707, 0.2048], ["H", 0.6218, 0.756, 0.2536], ["H", 0.3665, 0.5677, 0.2378], ["H", 0.1149, 0.2581, 0.8675], ["H", 0.5804, 0.9702, 0.9152], ["H", 0.6032, 0.6026, 0.8773], ["H", 0.8517, 0.7821, 0.8399]]}, "structure_after_r2scan": {"lattice_angstrom": [[11.0, 0.0, 0.0], [-5.5, 9.526, 0.0], [0.0, 0.0, 24.118]], "sites_fractional": [["Mo", 0.1603, 0.5956, 0.0614], ["S", 0.8266, 0.2632, 0.9981], ["S", 0.8294, 0.2641, 0.1277], ["Mo", 0.3286, 0.9313, 0.0628], ["S", 0.9938, 0.5953, 0.9964], ["S", 0.9961, 0.5973, 0.126], ["Mo", 0.1609, 0.0961, 0.0614], ["S", 0.8272, 0.7617, 0.9971], ["S", 0.8296, 0.7626, 0.127], ["Mo", 0.3273, 0.43, 0.0613], ["S", 0.9939, 0.0954, 0.9966], ["S", 0.9937, 0.0957, 0.1259], ["Mo", 0.495, 0.7626, 0.0629], ["S", 0.1604, 0.4293, 0.9961], ["S", 0.1592, 0.4284, 0.1253], ["Mo", 0.4954, 0.2646, 0.0639], ["S", 0.1631, 0.9305, 0.9966], ["S", 0.1607, 0.9304, 0.1262], ["Mo", 0.6611, 0.5962, 0.0626], ["S", 0.3297, 0.2631, 0.9974], ["S", 0.3259, 0.2636, 0.1269], ["Mo", 0.8283, 0.9288, 0.0619], ["S", 0.495, 0.5972, 0.9973], ["S", 0.4933, 0.5947, 0.1272], ["Mo", 0.6614, 0.0971, 0.0634], ["S", 0.329, 0.7643, 0.9981], ["S", 0.3261, 0.7617, 0.1271], ["Mo", 0.8282, 0.4302, 0.0626], ["S", 0.4954, 0.1005, 0.9996], ["S", 0.4948, 0.097, 0.1285], ["Mo", 0.9955, 0.763, 0.0612], ["S", 0.6607, 0.4293, 0.998], ["S", 0.6631, 0.4315, 0.1281], ["Mo", 0.9936, 0.2625, 0.0614], ["S", 0.6616, 0.93, 0.9986], ["S", 0.6628, 0.9294, 0.1274], ["Ga", 0.5695, 0.4089, 0.5632], ["O", 0.7718, 0.3291, 0.637], ["O", 0.7297, 0.2952, 0.3253], ["Ga", 0.3189, 0.2835, 0.4576], ["Ga", 0.5287, 0.9247, 0.3183], ["O", 0.1373, 0.7671, 0.6688], ["O", 0.2727, 0.2708, 0.6735], ["O", 0.7212, 0.3782, 0.5313], ["O", 0.551, 0.3108, 0.6965], ["Al", 0.1117, 0.8947, 0.8292], ["O", 0.6991, 0.0234, 0.3519], ["O", 0.0056, 0.949, 0.723], ["O", 0.8902, 0.5674, 0.2412], ["Al", 0.1398, 0.1159, 0.2902], ["O", 0.9321, 0.9939, 0.5429], ["Ga", 0.4286, 0.366, 0.3309], ["Al", 0.5872, 0.2551, 0.486], ["O", 0.3363, 0.6846, 0.8457], ["O", 0.6207, 0.7887, 0.4771], ["Al", 0.7551, 0.698, 0.5938], ["Al", 0.1652, 0.393, 0.2908], ["O", 0.1943, 0.527, 0.4152], ["O", 0.3016, 0.7703, 0.7521], ["O", 0.8942, 0.5321, 0.3657], ["Ga", 0.3652, 0.5791, 0.3846], ["O", 0.851, 0.5557, 0.7201], ["O", 0.1405, 0.7339, 0.3758], ["O", 0.1719, 0.0733, 0.8231], ["O", 0.3356, 0.1965, 0.2895], ["O", 0.3351, 0.6657, 0.6558], ["O", 0.2117, 0.0379, 0.6261], ["Ga", 0.6228, 0.6243, 0.4494], ["Al", 0.0406, 0.5239, 0.3908], ["O", 0.4091, 0.9868, 0.3552], ["O", 0.0148, 0.5503, 0.4696], ["O", 0.0574, 0.4605, 0.3131], ["Ga", 0.603, 0.1591, 0.8495], ["O", 0.0627, 0.4281, 0.6861], ["Ga", 0.1376, 0.5892, 0.6513], ["O", 0.4839, 0.974, 0.655], ["Ga", 0.8864, 0.4487, 0.2939], ["Ga", 0.8768, 0.4011, 0.5695], ["O", 0.5755, 0.6381, 0.8402], ["O", 0.8979, 0.2942, 0.7711], ["O", 0.561, 0.8051, 0.7166], ["O", 0.8872, 0.7072, 0.543], ["Ga", 0.9058, 0.6349, 0.4762], ["Ga", 0.6634, 0.1334, 0.6409], ["O", 0.1472, 0.9924, 0.3467], ["Ga", 0.2993, 0.748, 0.2357], ["O", 0.9827, 0.1611, 0.6417], ["Ga", 0.8586, 0.4393, 0.7799], ["O", 0.2699, 0.5647, 0.2397], ["O", 0.3621, 0.8405, 0.4618], ["Ga", 0.0931, 0.0886, 0.6673], ["O", 0.2981, 0.3785, 0.8759], ["Al", 0.9789, 0.7654, 0.7098], ["O", 0.6843, 0.748, 0.3829], ["O", 0.6481, 0.2672, 0.4198], ["O", 0.7348, 0.5456, 0.439], ["Ga", 0.3847, 0.5466, 0.8387], ["Ga", 0.9995, 0.0474, 0.793], ["O", 0.0794, 0.214, 0.7446], ["O", 0.9966, 0.5331, 0.8302], ["Al", 0.7171, 0.6777, 0.3227], ["O", 0.945, 0.8771, 0.8461], ["O", 0.4486, 0.2314, 0.5945], ["O", 0.4668, 0.8378, 0.5589], ["O", 0.0223, 0.1917, 0.8585], ["O", 0.4373, 0.5009, 0.4309], ["Ga", 0.1299, 0.4508, 0.4897], ["O", 0.182, 0.8108, 0.2473], ["O", 0.9809, 0.3234, 0.5411], ["O", 0.2348, 0.8501, 0.8539], ["O", 0.3386, 0.4664, 0.3223], ["O", 0.6945, 0.0604, 0.4525], ["Al", 0.879, 0.1972, 0.8321], ["O", 0.9067, 0.7681, 0.642], ["Ga", 0.5855, 0.9968, 0.5142], ["O", 0.538, 0.9948, 0.7975], ["O", 0.0976, 0.2237, 0.3346], ["O", 0.3226, 0.5153, 0.7598], ["O", 0.0365, 0.9618, 0.246], ["O", 0.7597, 0.1077, 0.6974], ["Al", 0.9551, 0.2515, 0.7063], ["Ga", 0.0183, 0.981, 0.4812], ["Al", 0.2623, 0.3405, 0.7371], ["O", 0.926, 0.0239, 0.4237], ["Ga", 0.3124, 0.9066, 0.7011], ["Ga", 0.3205, 0.2387, 0.8469], ["O", 0.9234, 0.303, 0.4041], ["O", 0.1551, 0.295, 0.4626], ["Al", 0.2948, 0.764, 0.5241], ["Ga", 0.0419, 0.7629, 0.5943], ["Ga", 0.9144, 0.1365, 0.5698], ["O", 0.6305, 0.7623, 0.6042], ["Al", 0.4928, 0.2413, 0.7656], ["O", 0.7202, 0.0868, 0.5745], ["O", 0.4434, 0.1708, 0.8419], ["O", 0.6442, 0.6947, 0.2622], ["O", 0.4832, 0.8702, 0.2483], ["O", 0.0675, 0.7789, 0.7729], ["Ga", 0.0237, 0.2122, 0.4037], ["O", 0.4847, 0.0897, 0.5168], ["Ga", 0.5194, 0.8238, 0.6382], ["Al", 0.0386, 0.8191, 0.3732], ["O", 0.3859, 0.32, 0.7768], ["Al", 0.714, 0.4238, 0.3792], ["O", 0.1488, 0.2611, 0.2405], ["Al", 0.7408, 0.1902, 0.387], ["O", 0.21, 0.8513, 0.5534], ["Al", 0.3314, 0.0907, 0.3478], ["Al", 0.3826, 0.6763, 0.7279], ["O", 0.3592, 0.082, 0.7234], ["Ga", 0.3087, 0.0623, 0.5531], ["O", 0.478, 0.3267, 0.4953], ["O", 0.287, 0.5949, 0.5286], ["Al", 0.7171, 0.4385, 0.6738], ["Al", 0.3174, 0.8227, 0.3941], ["O", 0.596, 0.5826, 0.5331], ["O", 0.9045, 0.757, 0.3219], ["O", 0.8167, 0.0249, 0.799], ["O", 0.767, 0.2045, 0.8794], ["Ga", 0.9992, 0.7548, 0.2565], ["O", 0.992, 0.8179, 0.4434], ["O", 0.6759, 0.5234, 0.6222], ["O", 0.2147, 0.0923, 0.493], ["O", 0.3779, 0.2389, 0.3914], ["Ga", 0.6667, 0.9761, 0.753], ["O", 0.0237, 0.5773, 0.5916], ["Ga", 0.7241, 0.9215, 0.4172], ["Ga", 0.1562, 0.6803, 0.8087], ["Al", 0.4051, 0.8697, 0.8456], ["O", 0.4167, 0.7562, 0.3601], ["Ga", 0.5067, 0.6906, 0.5381], ["O", 0.5051, 0.976, 0.9015], ["O", 0.6206, 0.4861, 0.3356], ["O", 0.6681, 0.3168, 0.7936], ["Al", 0.3786, 0.1944, 0.662], ["H", 0.004, 0.9811, 0.2116], ["H", 0.1989, 0.2839, 0.2058], ["H", 0.6352, 0.7737, 0.251], ["H", 0.3652, 0.5803, 0.2401], ["H", 0.1135, 0.2718, 0.8685], ["H", 0.5902, 0.9764, 0.9119], ["H", 0.6062, 0.5701, 0.8427], ["H", 0.8515, 0.7976, 0.8439]]}, "definitions": "The barrier for holes is the channel's valence edge less the insulator's, and that for electrons is the insulator's conduction edge less the channel's. By our own rule, the glass's valence edge passes over one filled level for every 20 anions, which in oxides usually puts it 0.2 to 0.7 eV under the highest, and with nitrogen can put it further. Its conduction edge passes over up to as many empty levels that are spread over fewer than ten atoms.", "run_times": ["r²SCAN and HSE06 on the channel in our DFT code, 2 runs (3 to 12 atoms): 8 to 30 s each on 16 vCPUs (AMD EPYC, Intel Xeon).", "melt, quench and vibrations of the glass with PET-MAD, 6 runs (125 atoms): 1,431 to 3,516 s each on 4 vCPUs (AMD EPYC, Intel Xeon).", "r²SCAN relaxation of the glass in our DFT code, 6 runs (125 atoms): 185 to 654 s each on 16 vCPUs (AMD EPYC, Intel Xeon).", "levels of the glass in our DFT code, once with HSE06 and twice with dielectric-dependent PBE0, 6 runs (125 atoms): 289 to 630 s each on 16 vCPUs (AMD EPYC, Intel Xeon).", "melt and quench of the film with PET-MAD, 16 runs (147 atoms): 2,215 to 3,009 s each on 4 vCPUs (AMD EPYC).", "relaxation of the sheet on the film with PET-MAD and D3, 16 runs (183 atoms): 546 to 911 s each on 4 vCPUs (AMD EPYC).", "r²SCAN+rVV10 relaxation of the stack in our DFT code, 16 runs (183 atoms): 69 to 355 s each on 16 vCPUs (AMD EPYC, Intel Xeon)."]}